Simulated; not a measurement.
{"formula": "Ti2ON2", "space_group": "P1", "property": "effective masses", "method": {"name": "r²SCAN without spin–orbit coupling or phonons, as the bare bands' conductivity masses, averaged over each edge's carriers at 300 K", "program": "The DFT code and BoltzTraP2 26.3.1", "known_error": "In our tests against HSE06 with spin–orbit coupling, r²SCAN's mean masses were 8% off for the electrons of 12 semiconductors and 13% off for the holes of nine, which were mostly too light."}, "notes": ["A carrier's mass is the harmonic mean over directions.", "The distance to the next band is the least at one k-point, among the states within 0.1 eV of the edge.", "The remaining notes are on the crystal's structure and ground state.", "The gap in r²SCAN is typically 20 to 30% too narrow, by our tests."], "values": {"electron_mass_mₑ": 0.95, "electron_masses_by_direction_mₑ": {"at 21° from the normal to the ab plane": 0.85, "at 22° from b": 1.0, "at 24° from a": 1.0}, "electron_density_of_states_mass_mₑ": 0.95, "effective_density_of_conduction_states_at_300_K_per_cm3": 2.3e+19, "conduction_bottom_at": "Γ", "distance_to_the_next_conduction_band_eV": 0.65, "hole_mass_mₑ": 1.5, "hole_masses_by_direction_mₑ": {"at 13° from [101]": 0.76, "at 15° from [011]": 2.0, "at 7° from [110]": 5.7}, "hole_density_of_states_mass_mₑ": 2.1, "effective_density_of_valence_states_at_300_K_per_cm3": 7.9e+19, "valence_top_at": "Γ", "distance_to_the_next_valence_band_eV": 0.12}, "structure": {"cell": {"a": 8.162, "b": 8.162, "c": 8.163, "alpha": 109.38, "beta": 109.54, "gamma": 109.39}, "sites": [["Ti", "1a", 0, 0, 0], ["Ti", "1a", 0.0048, 0.5053, 0.5223], ["Ti", "1a", 0.0459, 0.2612, 0.8153], ["Ti", "1a", 0.2109, 0.4653, 0.2631], ["Ti", "1a", 0.2533, 0.7122, 0.9797], ["Ti", "1a", 0.2744, 0.2334, 0.486], ["Ti", "1a", 0.3035, 0.0586, 0.7726], ["Ti", "1a", 0.4696, 0.7589, 0.7306], ["Ti", "1a", 0.5138, 0.0252, 0.533], ["Ti", "1a", 0.5182, 0.5325, 0.0354], ["Ti", "1a", 0.5636, 0.2737, 0.3098], ["Ti", "1a", 0.7197, 0.976, 0.2729], ["Ti", "1a", 0.7496, 0.2971, 0.0549], ["Ti", "1a", 0.7665, 0.8131, 0.5611], ["Ti", "1a", 0.8014, 0.5552, 0.7632], ["Ti", "1a", 0.9817, 0.777, 0.2363], ["O", "1a", 0.0209, 0.5646, 0.2904], ["O", "1a", 0.2355, 0.7911, 0.7516], ["O", "1a", 0.2787, 0.2888, 0.745], ["O", "1a", 0.2841, 0.2499, 0.2481], ["O", "1a", 0.4651, 0.9779, 0.2459], ["O", "1a", 0.4681, 0.7416, 0.4686], ["O", "1a", 0.7379, 0.5038, 0.9726], ["O", "1a", 0.9722, 0.0262, 0.2552], ["N", "1a", 0.0054, 0.4684, 0.7447], ["N", "1a", 0.052, 0.0045, 0.7851], ["N", "1a", 0.0622, 0.7906, 0.0337], ["N", "1a", 0.2354, 0.9663, 0.4796], ["N", "1a", 0.2496, 0.4776, 0.5295], ["N", "1a", 0.289, 0.5265, 0.0744], ["N", "1a", 0.4988, 0.2784, 0.0591], ["N", "1a", 0.5166, 0.7489, 0.9794], ["N", "1a", 0.5486, 0.2908, 0.5711], ["N", "1a", 0.5613, 0.0549, 0.7946], ["N", "1a", 0.736, 0.7817, 0.7929], ["N", "1a", 0.7498, 0.7421, 0.2931], ["N", "1a", 0.7765, 0.553, 0.5081], ["N", "1a", 0.7836, 0.0637, 0.558], ["N", "1a", 0.789, 0.2416, 0.2859], ["N", "1a", 0.9657, 0.2423, 0.0126]], "relaxed_in": "r²SCAN", "starting_structure": "a calculated one from the Materials Project"}, "ground_state": {"method": "r²SCAN", "program": "dft", "energy_above_hull_meV_per_atom": 61, "magnetic_order": "none"}, "run_times": {"this_property": ["r²SCAN single point with band energies, 5 runs (40 atoms, 3×3×3 k-mesh): from 19 s (bands at 63 k-points) to 2.4 min (bands at 320 k-points) on 16 vCPUs (AMD EPYC), summing to 8.6 min.", "BoltzTraP2, band interpolation and Boltzmann transport (40 atoms, 5 bands, 588 irreducible k-points): 6 s on 4 vCPUs (AMD EPYC).", "Together these used 2.3 vCPU-hours."]}}